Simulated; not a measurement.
{"formula": "Ti4Fe5Al", "space_group": "P4/mmm", "property": "Bader charges", "method": {"name": "r²SCAN, with Bader's analysis of the density", "program": "our DFT code", "known_error": "In our tests on over 100 crystals, our DFT code's and VASP's mean charges of an element differed by 0.01 e in the median, and by about 0.3 e at most, in perchlorates, where our DFT code's match a calculation with all the electrons."}, "notes": ["Sites are numbered by element in the order of the structure's list, and are given only where an element's atoms differ by 0.05 e or more.", "A Bader charge is not an oxidation state: in a salt it's usually smaller, and in an alloy it also counts how the atoms share the space.", "Our own script averages the atoms' charges, and gives any maximum of the density on a bond between two like atoms of a non-metal or metalloid to those atoms.", "Electrons between the atoms, as in an electride, count as an atom's unless the density has a maximum there.", "The remaining notes are on the crystal's structure and ground state.", "r²SCAN puts the magnetic metals Cr, Fe and Co too low in energy beside many of their compounds, so one that has been made can seem unstable, most of all where that element is among its competing phases."], "values": {"mean_charges_e": {"Ti": 1.3, "Fe": -1.38, "Al": 1.7}, "charges_of_unlike_sites_e": {"Fe1": -1.26, "Fe2": -1.25, "Fe3": -1.56}, "mean_basin_volumes_Å3": {"Ti": 9.3, "Fe": 16.2, "Al": 6.4}}, "structure": {"cell": {"a": 2.924, "c": 14.538}, "sites": [["Ti", "2g", 0, 0, 0.102], ["Ti", "2g", 0, 0, 0.306], ["Fe", "1c", 0.5, 0.5, 0], ["Fe", "2h", 0.5, 0.5, 0.2003], ["Fe", "2h", 0.5, 0.5, 0.4005], ["Al", "1b", 0, 0, 0.5]], "relaxed_in": "r²SCAN", "starting_structure": "a calculated one from the Alexandria database"}, "ground_state": {"method": "r²SCAN", "program": "our DFT code", "energy_above_hull_meV_per_atom": 50, "magnetic_order": "none"}, "run_times": {"this_property": ["Our DFT code, r²SCAN single point with Bader charges (10 atoms, 864 k-points): 34 s on 4 vCPUs (AMD EPYC)."]}}